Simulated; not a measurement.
{"formula": "LaZn2P2", "space_group": "P-3m1", "property": "Bader charges", "method": {"name": "r²SCAN, with Bader's analysis of the density", "program": "our DFT code", "known_error": "In our tests on over 100 crystals, our DFT code's and VASP's mean charges of an element differed by 0.01 e in the median, and by about 0.3 e at most, in perchlorates, where our DFT code's match a calculation with all the electrons."}, "notes": ["A Bader charge is not an oxidation state: in a salt it's usually smaller, and in an alloy it also counts how the atoms share the space.", "Our own script averages the atoms' charges, and gives any maximum of the density on a bond between two like atoms of a non-metal or metalloid to those atoms.", "Electrons between the atoms, as in an electride, count as an atom's unless the density has a maximum there."], "structure": {"cell": {"a": 4.113, "c": 6.851}, "sites": [["La", "1a", 0, 0, 0], ["Zn", "2d", "1/3", "2/3", 0.3605], ["P", "2d", "1/3", "2/3", 0.7225]], "relaxed_in": "r²SCAN", "starting_structure": "a calculated one, made by putting other elements into a structure from the Materials Project or the Crystallography Open Database and relaxing it with the learned potential PET-OMat"}, "values": {"mean_charges_e": {"La": 1.52, "Zn": 0.56, "P": -1.32}, "mean_basin_volumes_Å3": {"La": 22.3, "Zn": 14.2, "P": 24.8}}, "ground_state": {"method": "r²SCAN", "program": "our DFT code", "energy_above_hull_meV_per_atom": 46, "magnetic_order": "none"}, "run_times": {"this_property": ["Our DFT code, r²SCAN single point with Bader charges (5 atoms, 1,029 k-points): 11 s on 4 vCPUs (AMD EPYC)."]}}